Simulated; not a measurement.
{"material": "amorphous SiO₂/largely crystalline HfO₂ with an oxide layer of 75% Al and 25% Y", "family": "dipole layers between amorphous silica and largely crystalline hafnia", "design": {"dopant": "Al", "codopant": "Y", "share": 25}, "added_cations_1e14_per_cm2": {"Al": 5.44, "Y": 1.81}, "method": "Learned potentials made this structure. NEP89 quenched the two films, and PET-MAD relaxed them, and then, with every mass set to 25 u, melted the middle of the stack at 5000 K, held it at 3200 K for 4.5 ps, cooled it to 1400 K in 9 ps and then to 100 K, and relaxed it. r²SCAN at 500 eV (PAW, Γ point, dipole correction) then relaxed it for up to 12 steps, towards 0.12 eV/Å. Atoms tagged 0 stayed where the potentials put them, and those tagged 2 moved as one body. The undoped stacks' and crystalline oxides' values were calculated beforehand in the DFT code, with the same PAW files. A threshold shift is the vacuum step of a blank, which is the same stack with a layer of HfO₂, less this stack's.", "check_against_measurements": "This method missed its check: for six elements, differences between mean shifts were 0.32 V off, where 0.25 was allowed and predicting no change gives 0.44. That supports a large change's direction, and not its size. The other quantities are unchecked. Measured with Al alone, in other stacks: +40 mV for each 10¹⁴/cm² (Suarez-Segovia et al., IEEE Electron Device Letters), and +0.12 V for 0.56 nm of its oxide (Zheng et al., IEEE Transactions on Electron Devices, 2022). Measured with Y alone, in other stacks: −0.14 V for 0.1 nm of its oxide, and −0.22 V for 0.7 nm (Zheng et al., IEEE Transactions on Electron Devices, 2022).", "limits": "There is no silicon channel, gate metal or fixed charge, and the layer was put at the interface by hand. The potentials have no explicit long-range electrostatics. PET-MAD's energies favour large dipoles more than r²SCAN's do, so it probably exaggerates differences between layers. The slab's free faces can set its gap. The melt's height is fixed by an assumed volume for each oxide, which the added thickness mostly repeats.", "note": "This is one small glass. Its step scatters from glass to glass by 0.6 to 1.2 V, depending on the layer, so only the mean of many is a prediction. A state's shares are as the DFT code divides it among the atoms, and another division would give other shares.", "zero_of_the_shifts": "The blank only adds HfO₂ to HfO₂, which should shift nothing, yet its vacuum step lies 0.26 ± 0.05 V from that of the stack with no layer, for an unknown cause. So the zero of these shifts is unsure by about that much, and those from the blank were mostly more negative than the measured ones. This layer's mean shift is negative from the blank and positive from the stack with no layer, so the calculation doesn't show which way it moves a threshold.", "threshold_shift_of_all_cells_V": {"mean": -0.074, "standard_error": 0.081, "cells": 128, "mean_from_the_stack_with_no_layer": 0.19}, "r2SCAN": {"vacuum_step_hafnia_less_silica_eV": -0.231, "slab_gap_eV": 4.074, "highest_filled_state_shares": {"O": 0.95, "Si": 0.0, "Hf": 0.04, "Al": 0.01, "Y": 0.01}, "lowest_empty_state_shares": {"O": 0.67, "Si": 0.17, "Hf": 0.09, "Al": 0.04, "Y": 0.03}, "threshold_shift_V": -0.537, "largest_force_left_eV_per_angstrom": 0.113, "dopants": {"Al": {"effective_coordination_number": 4.26, "oxygen_bond_angstrom": 1.806, "share_of_its_oxygens_on_Si": 0.24, "share_of_its_oxygens_on_Hf": 0.72}, "Y": {"effective_coordination_number": 4.61, "oxygen_bond_angstrom": 2.261, "share_of_its_oxygens_on_Si": 0.22, "share_of_its_oxygens_on_Hf": 0.78}}, "Si_O_Si_bridges": 45, "oxygens_on_one_Si": 6, "O_O_bonds": 0}, "structure_from_the_learned_potentials": {"cell_angstrom": [10.5, 10.5, 29.0], "elements": "O Si Si O O Si Si O O Si O O O O O O Si Si O O O O O Si O O O O O Si O O Si Si Si O O O O O Si O Si O O Si O Si O O O O O O Si Si Si O Si O Si O O O O O Si Si Si O O O O O Hf O O O O O Hf O Hf O Hf O O O O Hf O O O O O Hf O Hf Hf O Hf O O Hf Hf O O O O Hf O O Hf O O Hf Hf O Hf Hf O Hf Hf O O O Hf O O O O Hf O Hf O O Hf Hf O O O O O O O Al Al Y O O Al Al O O O Al O Y Al O O O O O", "tags": "10001001011011011111001100001111101001110010110010011001110010110010011122221221212122121122222112222121121211221221121211111121211221122211111111111111111111111111", "positions_angstrom": [[8.402, 5.304, 12.111], [0.858, 0.258, 6.73], [0.683, 7.931, 6.382], [0.767, 7.976, 8.013], [6.849, 1.248, 12.702], [5.648, 7.048, 6.637], [1.409, 3.101, 6.795], [4.804, 10.147, 14.024], [6.904, 7.275, 5.585], [2.718, 2.021, 12.185], [0.401, 9.065, 12.304], [8.52, 2.298, 8.258], [3.764, 1.779, 9.286], [4.369, 9.997, 10.279], [2.857, 6.079, 8.102], [1.842, 0.688, 11.854], [1.089, 5.864, 11.954], [4.782, 1.061, 10.294], [8.519, 7.978, 11.412], [1.977, 8.916, 10.264], [10.346, 3.455, 6.537], [1.143, 9.414, 5.848], [2.816, 2.516, 13.676], [9.471, 9.286, 11.4], [4.306, 6.373, 5.981], [8.108, 4.556, 7.036], [7.948, 8.412, 7.669], [8.141, 2.042, 5.785], [9.007, 0.173, 12.058], [7.49, 2.502, 9.513], [8.859, 4.807, 14.768], [2.341, 5.808, 10.894], [4.483, 8.732, 13.276], [8.178, 8.204, 6.049], [5.142, 8.55, 10.461], [1.36, 10.481, 8.253], [1.685, 6.778, 5.854], [2.239, 3.023, 11.012], [6.498, 8.977, 9.665], [10.449, 6.412, 10.909], [8.206, 0.493, 6.338], [6.148, 6.028, 7.785], [8.302, 1.639, 12.234], [6.993, 0.261, 7.433], [0.341, 4.571, 12.703], [1.89, 9.594, 11.727], [1.627, 2.932, 8.382], [8.802, 3.104, 6.861], [10.007, 9.509, 9.886], [5.395, 8.51, 7.366], [6.852, 3.969, 9.287], [8.421, 2.408, 10.814], [4.398, 7.182, 9.947], [9.749, 0.4, 6.852], [2.838, 5.842, 6.508], [2.829, 3.081, 9.493], [8.832, 6.407, 10.96], [4.302, 7.476, 14.203], [6.639, 9.308, 8.102], [1.596, 1.596, 6.162], [9.281, 4.413, 13.211], [2.412, 4.269, 6.222], [5.481, 8.423, 12.025], [6.278, 1.434, 9.819], [9.667, 7.594, 5.859], [8.064, 9.692, 5.343], [3.368, 5.925, 9.643], [0.899, 9.18, 9.103], [7.376, 5.182, 8.353], [8.244, 6.055, 9.468], [8.927, 2.774, 13.259], [3.85, 4.356, 9.495], [4.606, 6.541, 21.845], [4.276, 8.291, 23.656], [3.128, 10.041, 23.23], [7.085, 4.791, 23.61], [8.472, 4.922, 19.866], [9.53, 8.294, 23.653], [7.128, 10.045, 21.65], [8.636, 6.434, 17.833], [0.464, 1.291, 22.124], [0.753, 8.383, 19.965], [5.721, 4.79, 22.132], [8.366, 8.219, 19.762], [3.131, 3.041, 23.228], [1.833, 4.797, 23.606], [0.69, 4.633, 19.96], [7.134, 6.535, 21.648], [6.845, 1.813, 17.666], [7.552, 10.238, 19.552], [4.604, 3.041, 21.837], [4.602, 10.044, 21.846], [9.855, 6.545, 21.84], [1.832, 1.291, 23.596], [9.529, 4.797, 23.657], [2.164, 10.058, 19.549], [1.269, 9.889, 17.543], [8.384, 6.542, 23.233], [5.719, 1.294, 22.135], [9.527, 1.287, 23.652], [8.382, 3.042, 23.238], [5.64, 2.494, 14.824], [1.878, 3.045, 21.644], [2.328, 3.039, 19.448], [4.938, 4.918, 18.077], [7.134, 3.042, 21.652], [6.156, 9.813, 18.168], [9.854, 3.045, 21.848], [3.349, 1.303, 19.716], [10.102, 1.608, 18.244], [9.848, 10.042, 21.835], [7.088, 8.291, 23.602], [8.556, 6.747, 15.662], [1.878, 10.038, 21.643], [1.883, 6.541, 21.644], [7.407, 3.18, 19.376], [7.183, 6.56, 19.536], [4.273, 1.296, 23.656], [2.993, 9.704, 16.284], [3.131, 6.54, 23.231], [3.203, 4.966, 19.258], [4.954, 1.111, 18.246], [1.976, 6.501, 19.6], [3.759, 0.98, 16.264], [0.547, 6.393, 18.182], [9.524, 7.481, 14.126], [0.469, 4.796, 22.129], [0.82, 1.17, 19.914], [1.835, 8.293, 23.6], [8.611, 1.605, 19.731], [3.251, 7.972, 19.382], [8.382, 10.041, 23.232], [7.085, 1.296, 23.611], [9.831, 8.14, 18.437], [5.866, 8.241, 20.103], [4.275, 4.787, 23.651], [0.468, 8.295, 22.125], [5.717, 8.293, 22.132], [6.751, 4.277, 17.549], [6.034, 1.356, 20.006], [5.917, 4.753, 19.973], [9.495, 8.495, 16.465], [5.684, 6.804, 18.13], [1.225, 9.306, 15.038], [2.994, 8.988, 12.654], [0.607, 8.068, 13.87], [5.395, 1.257, 13.583], [3.684, 3.09, 15.606], [1.53, 6.794, 13.17], [9.318, 10.134, 18.474], [4.881, 8.427, 18.527], [10.445, 9.954, 16.206], [4.365, 1.59, 11.859], [4.144, 3.014, 17.91], [9.214, 3.458, 17.915], [4.971, 6.897, 15.694], [4.186, 8.168, 16.692], [7.665, 2.941, 16.044], [9.839, 5.012, 18.707], [9.771, 1.066, 16.269], [3.728, 9.95, 18.237], [6.702, 6.972, 15.457], [4.33, 5.259, 16.145], [1.324, 2.697, 17.838]]}, "structure_after_r2SCAN": {"cell_angstrom": [10.5, 10.5, 29.0], "elements": "O Si Si O O Si Si O O Si O O O O O O Si Si O O O O O Si O O O O O Si O O Si Si Si O O O O O Si O Si O O Si O Si O O O O O O Si Si Si O Si O Si O O O O O Si Si Si O O O O O Hf O O O O O Hf O Hf O Hf O O O O Hf O O O O O Hf O Hf Hf O Hf O O Hf Hf O O O O Hf O O Hf O O Hf Hf O Hf Hf O Hf Hf O O O Hf O O O O Hf O Hf O O Hf Hf O O O O O O O Al Al Y O O Al Al O O O Al O Y Al O O O O O", "tags": "10001001011011011111001100001111101001110010110010011001110010110010011122221221212122121122222112222121121211221221121211111121211221122211111111111111111111111111", "positions_angstrom": [[8.408, 5.173, 12.028], [0.858, 0.258, 6.73], [0.683, 7.931, 6.382], [0.767, 7.976, 8.013], [6.835, 1.075, 12.666], [5.648, 7.048, 6.637], [1.409, 3.101, 6.795], [4.802, 9.96, 13.997], [6.904, 7.275, 5.585], [2.713, 1.895, 12.155], [0.431, 8.923, 12.269], [8.52, 2.298, 8.258], [3.744, 1.708, 9.25], [4.385, 9.922, 10.196], [2.857, 6.079, 8.102], [1.846, 0.563, 11.811], [1.102, 5.729, 11.894], [4.769, 0.991, 10.254], [8.53, 7.892, 11.386], [1.992, 8.844, 10.217], [10.346, 3.455, 6.537], [1.143, 9.414, 5.848], [2.764, 2.347, 13.653], [9.496, 9.186, 11.401], [4.306, 6.373, 5.981], [8.108, 4.556, 7.036], [7.948, 8.412, 7.669], [8.141, 2.042, 5.785], [9.038, 0.069, 12.062], [7.468, 2.485, 9.5], [8.913, 4.655, 14.675], [2.348, 5.703, 10.833], [4.523, 8.562, 13.199], [8.178, 8.204, 6.049], [5.172, 8.491, 10.417], [1.36, 10.481, 8.253], [1.685, 6.778, 5.854], [2.267, 2.93, 10.998], [6.538, 8.948, 9.655], [10.467, 6.328, 10.876], [8.206, 0.493, 6.338], [6.148, 6.028, 7.785], [8.278, 1.504, 12.198], [6.993, 0.261, 7.433], [0.337, 4.419, 12.587], [1.909, 9.471, 11.7], [1.627, 2.932, 8.382], [8.802, 3.104, 6.861], [10.011, 9.471, 9.89], [5.395, 8.51, 7.366], [6.852, 3.969, 9.287], [8.39, 2.296, 10.792], [4.435, 7.109, 9.933], [9.749, 0.4, 6.852], [2.838, 5.842, 6.508], [2.842, 3.027, 9.479], [8.852, 6.33, 10.942], [4.356, 7.248, 14.032], [6.639, 9.308, 8.102], [1.596, 1.596, 6.162], [9.289, 4.277, 13.121], [2.412, 4.269, 6.222], [5.559, 8.368, 11.964], [6.247, 1.418, 9.774], [9.667, 7.594, 5.859], [8.064, 9.692, 5.343], [3.395, 5.863, 9.618], [0.899, 9.18, 9.103], [7.376, 5.182, 8.353], [8.263, 6.04, 9.44], [8.898, 2.646, 13.214], [3.871, 4.294, 9.442], [4.731, 6.317, 21.631], [4.401, 8.066, 23.442], [3.252, 9.817, 23.016], [7.21, 4.567, 23.396], [8.606, 4.716, 19.652], [9.654, 8.07, 23.439], [7.252, 9.82, 21.436], [8.724, 6.253, 17.64], [0.588, 1.067, 21.91], [0.872, 8.156, 19.754], [5.845, 4.566, 21.918], [8.483, 8.032, 19.562], [3.255, 2.817, 23.014], [1.957, 4.572, 23.392], [0.812, 4.396, 19.734], [7.258, 6.311, 21.434], [6.997, 1.581, 17.485], [7.693, 10.047, 19.336], [4.728, 2.817, 21.623], [4.727, 9.82, 21.632], [9.979, 6.321, 21.626], [1.956, 1.067, 23.382], [9.653, 4.572, 23.442], [2.302, 9.837, 19.356], [1.405, 9.69, 17.375], [8.508, 6.317, 23.019], [5.843, 1.069, 21.921], [9.651, 1.063, 23.438], [8.506, 2.818, 23.024], [5.611, 2.334, 14.764], [2.003, 2.821, 21.43], [2.476, 2.81, 19.26], [5.057, 4.708, 17.914], [7.258, 2.818, 21.438], [6.296, 9.591, 17.962], [9.979, 2.821, 21.634], [3.492, 1.068, 19.527], [10.251, 1.425, 18.028], [9.973, 9.817, 21.621], [7.212, 8.067, 23.388], [8.598, 6.577, 15.515], [2.003, 9.814, 21.429], [2.007, 6.317, 21.43], [7.542, 2.971, 19.186], [7.302, 6.361, 19.336], [4.397, 1.072, 23.442], [3.112, 9.501, 16.111], [3.255, 6.316, 23.017], [3.326, 4.751, 19.085], [5.088, 0.884, 18.066], [2.087, 6.278, 19.391], [3.828, 0.789, 16.151], [0.645, 6.17, 17.966], [9.553, 7.26, 13.938], [0.594, 4.571, 21.915], [0.97, 0.98, 19.686], [1.96, 8.069, 23.386], [8.765, 1.401, 19.519], [3.365, 7.733, 19.158], [8.506, 9.816, 23.018], [7.209, 1.071, 23.397], [9.948, 7.931, 18.254], [5.975, 8.015, 19.887], [4.399, 4.563, 23.437], [0.592, 8.071, 21.911], [5.841, 8.068, 21.918], [6.866, 4.064, 17.366], [6.181, 1.133, 19.8], [6.048, 4.539, 19.771], [9.633, 8.287, 16.266], [5.805, 6.586, 17.919], [1.329, 9.114, 14.901], [3.051, 8.835, 12.552], [0.639, 7.872, 13.808], [5.383, 1.089, 13.561], [3.604, 2.904, 15.597], [1.587, 6.609, 13.128], [9.462, 9.932, 18.238], [4.999, 8.201, 18.321], [10.563, 9.766, 16.076], [4.357, 1.462, 11.833], [4.29, 2.8, 17.789], [9.356, 3.255, 17.693], [5.032, 6.66, 15.526], [4.288, 7.955, 16.505], [7.719, 2.739, 15.863], [9.967, 4.791, 18.496], [9.926, 0.882, 16.067], [3.874, 9.719, 18.058], [6.752, 6.772, 15.245], [4.368, 5.052, 16.005], [1.521, 2.492, 17.594]]}, "run_times": ["melt and quench of 2 cells with the learned potential PET-MAD, 64 runs (164 atoms): 2,008 to 5,995 s each on 4 vCPUs (AMD EPYC, Intel Xeon).", "r²SCAN relaxation, 128 runs (164 atoms): 88 to 833 s each on 16 vCPUs (AMD EPYC, Intel Xeon).", "HSE06 single point, 4 runs (164 atoms): 411 to 614 s each on 16 vCPUs (AMD EPYC)."]}